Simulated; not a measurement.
{"formula": "ScPt", "space_group": "Pm-3m", "property": "optical response and colour of a metal", "method": {"name": "r²SCAN", "program": "dft", "known_error": "In our tests on 21 metals, its reflectance near 633 nm missed the measured one by 4 percentage points in the median, but by 19 to 28 in copper, TiN and AuAl₂, and in an earlier test by 38 in VN."}, "notes": ["The spectrum is that of independent particles, without local fields or spin–orbit coupling. The free electrons' damping isn't calculated, but taken as 0.1 eV. The transitions between bands are smeared by 0.1 eV, and their lifetimes, which would smooth peaks and dips, are left out.", "A reflectance is a flat surface's at normal incidence, and the colour is that of its mirror reflection in daylight. They and ε are means over polarisations. The film is free-standing and has that mean ε, and the sunlight is AM1.5G. The sphere is far smaller than the wavelength, and a value for a range is a mean over photon energy. The dip is the lowest clear local minimum from 390 to 750 nm, and its place is only rough.", "The lowest plasmon is taken as the first energy at which ε₁ rises through zero with an ε₂ under 2, or under 5 if that zero is sharp. The strongest peak of energy loss can lie far higher.", "The remaining notes are on the crystal's structure and ground state.", "A real form can lie above another if it is made at high pressure or temperature. DFT can also misrank two forms, as r²SCAN puts rutile above anatase, and hcp Co above bcc."], "caution": "The crystal's structure or ground state is in some doubt; see the notes after the results.", "values": {"unscreened_plasma_energy_of_free_electrons_eV": 7.44, "lowest_plasmon_eV": 2.63, "interband_onset_eV": null, "width_of_clear_window_above_plasmon_eV": 0.0, "reflectance_percent": {"450 nm": 12, "550 nm": 56, "633 nm": 64, "650 nm": 64}, "permittivity_at_633_nm": {"ε1": -7.3, "ε2": 7.5}, "dip_in_reflectance": {"wavelength_nm": 450, "reflectance_percent": 12}, "interband_ε2": {"0.5 eV": 4.0, "0.75 eV": 2.4, "1 eV": 8.8, "1.25 eV": 7.3, "1.5 eV": 6.4, "2 eV": 6.3, "3 eV": 2.6, "5 eV": 21}, "plasmonic_quality_−ε1/ε2_at_633_nm": 0.98, "colour_CIELAB": {"L*": 79, "a*": -7, "b*": 49, "C*": 50}, "sunlight_absorbed_by_an_opaque_piece_percent": 34, "daylight_through_a_10_nm_film_percent": 57, "absorption_of_a_small_sphere_in_water_um2_per_um3": {"400 to 700 nm": 33, "700 to 1350 nm": 5.4}, "mean_interband_ε2_from_800_to_2500_nm": 5.8}, "structure": {"cell": {"a": 3.285}, "sites": [["Sc", "1a", 0, 0, 0], ["Pt", "1b", 0.5, 0.5, 0.5]], "relaxed_in": "r²SCAN", "starting_structure": "a measured one from the Crystallography Open Database"}, "ground_state": {"method": "r²SCAN", "program": "dft", "energy_above_hull_meV_per_atom": 15, "magnetic_order": "none"}, "notes_on_the_results": {"notes": ["With the transitions between bands, the lowest plasmon lies at 2.63 eV, where the mean ε₁ rises through zero and ε₂, with the free electrons' part, is 2.5. With such a loss a zero counts only if its width is under a fifth of its energy, and this one's is 0.37 eV.", "Up to 8 eV, the mean ε₂ of the transitions between bands has local peaks of 10 at 1.1 eV and 23 at 4.8 eV. It is already over 1 at 0.3 eV, the lowest energy that is looked at, so no onset is given. It is over 1 at the plasmon, so no clear window, in which it would stay under 1, opens there.", "Between 0.5 and 5 eV, a small sphere of it in water absorbs with its most prominent peak at 2.45 eV, where its cross-section for each volume is 71 μm² per μm³ and ε is −2.5 + 3.4i. The sphere's plasmon needs ε₁ near −3.5 and a small ε₂.", "The remaining notes are on the crystal's structure and ground state.", "The crystal lies 15 meV per atom above another structure of this formula, one from OQMD in space group Cmcm."]}, "run_times": {"this_property": ["r²SCAN single point with independent-particle optics (2 atoms, 13×13×13 k-mesh, 22 empty bands): 12 s on 4 vCPUs (AMD EPYC)."]}}